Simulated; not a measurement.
{"formula": "AgCuGa2Te2Se2", "space_group": "C2", "property": "electronic permittivity and Born charges", "method": {"name": "HSE06 perturbation theory, with the ions held, on the structure from r²SCAN+rVV10", "program": "dft", "known_error": "In our tests of HSE06 on 19 crystals without moments, the electronic permittivity was typically 2% from the measured one, and at worst 35% too low."}, "notes": ["Those differ slightly, which adds to the error of any difference between the runs, and can by itself fail a check.", "The structure's stability wasn't tested in HSE06.", "The values leave out spin–orbit coupling.", "The remaining notes are on the crystal's structure and ground state.", "r²SCAN+rVV10 puts Cu's and Ag's filled d levels too high, so such a compound's gap is typically 0.6 to 1.1 eV too narrow, and can close.", "With spin–orbit coupling a gap in r²SCAN+rVV10 is usually too narrow, so it needn't be nearer the real one than the gap without."], "caution": "Some of these results are doubtful; see the notes after them.", "structure": {"cell": {"a": 8.38, "b": 11.56, "c": 5.911, "beta": 134.21}, "sites": [["Ag", "2a", 0, 0, 0], ["Cu", "2b", 0, 0.7792, 0.5], ["Ga", "2a", 0, 0.5096, 0], ["Ga", "2b", 0, 0.2717, 0.5], ["Te", "4c", 0.2378, 0.6477, 0.9853], ["Se", "4c", 0.2315, 0.3855, 0.466]], "relaxed_in": "r²SCAN+rVV10", "starting_structure": "a calculated one from the Materials Project"}, "values": {"electronic_permittivity": null, "refractive_index": null, "principal_refractive_indices": null, "birefringence": null, "reflectance_below_the_gap": null, "electronic_polarisability_Å3_per_formula_unit": null, "electronic_permittivity_tensor": null, "born_charges_e": null}, "ground_state": {"method": "r²SCAN+rVV10", "program": "dft", "energy_above_hull_meV_per_atom": 34, "magnetic_order": "none"}, "notes_on_the_results": {"notes": ["The numbers that follow are only as calculated, and are too unsure to count as results. The response to a field didn't converge with the k-points of our usual mesh, and no finer one was run.", "Electronic permittivity ε∞, with the ions held: 7.81 along b, and from 7.77 to 7.97 in the plane of a and c, with a mean of 7.85. Well below the gap and above the vibrations, the mean gives a refractive index of 2.802, and the birefringence is 0.036.", "Born charges in e, as means over directions: Ag +1.05, Cu +0.94 (principal values +0.82, +0.87 and +1.14), Ga1 +2.66 (principal values +2.43, +2.49 and +3.05), Ga2 +2.69, Te −1.57 (principal values −2.26, −1.27 and −1.18), Se −2.10 (principal values −2.86, −1.93 and −1.51).", "Where the gap without exact exchange is narrow or closed, as it is here, HSE06's electronic permittivity can be far off."]}, "run_times": {"this_property": ["HSE06 single point (8 atoms, 36 k-points): 31 s on 16 vCPUs (AMD EPYC).", "HSE06 DFPT permittivity and Born charges with their ground state (8 atoms, 36 k-points): 20 min on 16 vCPUs (AMD EPYC).", "r²SCAN DFPT permittivity and Born charges with their ground state (8 atoms, 36 k-points): 60 s on 16 vCPUs (AMD EPYC).", "r²SCAN DFPT permittivity and Born charges with their ground state (8 atoms, 200 k-points, further k-points of its own for the field's response): 1.9 min on 16 vCPUs (AMD EPYC).", "Together these used 6.3 vCPU-hours."]}}